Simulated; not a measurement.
{"reaction": "ScCp2Me → ScCp2 + Me", "what": "Loss of Me from bis(cyclopentadienyl)(methyl)scandium as a radical, in the gas", "ligands": {"Cp": "cyclopentadienyl", "Me": "methyl"}, "about": "Each species is calculated as one uncharged molecule in vacuum, in its lowest form found, whatever its form in a real solid, liquid or vapour. Molecules are chosen to fill series, and some have never been made.", "series": ["Loss of Me from MCp2Me as a radical, in the gas", "Loss of X from ScCp2X as a radical, in the gas", "Loss of Me from ScMeZ2 as a radical, in the gas"], "method": {"program": "The DFT code, in Gaussian basis sets, with all electrons and scalar relativity (X2C).", "structures": "Shapes, conformers and spins were searched with the learned potential OrbMol-v2. The lowest few of each spin were then relaxed in PBE0-D3(BJ), which also gave the harmonic vibrations. That used x2c-TZVPPall on C and H, and the energies' basis on other atoms.", "energies": "Single points on those structures, each with a search for lower electronic states, in x2c-TZVPPall (quadruple zeta from K on) with added diffuse functions, and with no counterpoise correction. Open shells are unrestricted, and so is a singlet where that lowers it. Each species has the spin that is lowest in ωB97M-V, which is the main method. ωB97M(2) is a double hybrid. Its second-order term can fail badly for a partly filled d shell, above all in the first row.", "CCSD(T)": "On restricted Hartree–Fock orbitals, in x2c-TZVPPall, plus MP2's change on going to x2c-QZVPPall with added diffuse functions. Hf to Hg instead have cc-pwCVTZ-PP and cc-pwCVQZ-PP, with core potentials. The valence is correlated, with any shells just under it, and the rest is frozen. It isn't extrapolated to a complete basis.", "thermal_terms": "An ideal gas at 1 bar, of rigid rotors with PBE0-D3(BJ)'s unscaled harmonic vibrations. The entropy of modes under about 100 cm⁻¹ is damped by Grimme's formula. Only one conformer counts, so entropies and free energies of floppy molecules are rough. All the methods share these terms, and the spin–orbit shift.", "charges_and_bond_orders": "Intrinsic charges and spin populations come from the DFT code's own form of intrinsic atomic orbitals, and bond orders are Wiberg–Mayer indices in similar orbitals.", "spin_orbit_coupling": "Only degenerate radicals' first-order lowering is counted, from their PBE0 orbitals, or for a free atom from the DFT code's built-in PBE atom."}, "check_against_measurements": "This reaction counts as unchecked, as the check had too few cases like it. On 30 measured transition metals' bond enthalpies (nearly all to F, Cl or methyl, and none of them to Zr or Hf), ωB97M-V is off by a mean of 18 kJ/mol (4.8%), and passes the marks that were set beforehand.", "check_of_the_search": "Of 139 random reactions that were searched again, with 2.5 times the effort and other random starts, 0 of 263 species and 2 of 32 saddles came out over 4 kJ/mol lower. The largest fall in a barrier was 41 kJ/mol (13%). The reaction enthalpies moved by a mean of 0.1 kJ/mol (0.04%). That leaves out 1 whose repeat hadn't ended.", "products_less_reactants": {"enthalpy_at_298_K_kJ_per_mol": {"ωB97M-V": 256.7, "PBE0-D3(BJ)": 246.9, "r²SCAN-D4": 241.6, "ωB97M(2)": 267.8, "CCSD(T)": 268.7}, "agreement": "The 5 values agree on its sign. They span 27 kJ/mol, or 11% of ωB97M-V's.", "its_parts_kJ_per_mol": {"ωB97M-V electronic energy": 270.2, "spin–orbit shift": -0.6, "PBE0-D3(BJ) zero-point energy": -18.3, "heating to 298 K": 5.5}, "PBE0-D3(BJ)_entropy_at_298_K_J_per_mol_K": 162, "ωB97M-V_Gibbs_energy_at_1_bar_kJ_per_mol": {"298 K": 208, "500 K": 176, "700 K": 144}, "D3(BJ)_dispersion's_part_of_PBE0's_value_kJ_per_mol": 14.8}, "the_broken_bond_in_PBE0-D3(BJ)": {"ligand": "Me", "distances_Å": {"Sc–C": 2.224}, "bond_order": 0.74, "relaxed_force_constant_N_per_m": 145, "ligand's_intrinsic_charge_e": -0.48, "ligand's_Bader_charge_e": -0.64, "electronic_energy_to_part_the_unrelaxed_fragments_kJ_per_mol": 320, "their_relaxation_afterwards_kJ_per_mol": {"the rest": -16, "the ligand": -43}}, "ceilings_on_the_rate": {"method": "A rough ceiling, as no path was searched: the equilibrium constant, times the rate at which the two products would rejoin if every collision of hard spheres 5 Å across did so, and at most kT/h. A barrier to rejoining, a change of spin or the need to line up makes the real rate lower, perhaps by powers of ten. It's the forward rate alone, in the high-pressure limit, so a small molecule at a reactor's pressure can be far slower, and a surface far faster. The rates aren't checked against measurements, and an error of 10 kJ/mol changes one 8-fold at 300 °C. The methods share their entropies, whose error can be tenfold too, and isn't in the spread.", "200 °C": {"log10_of_the_rate_per_s": {"ωB97M-V": -9.9, "PBE0-D3(BJ)": -8.8, "r²SCAN-D4": -8.2, "ωB97M(2)": -11.1, "CCSD(T)": -11.2}, "spread_across_methods_in_powers_of_ten": 3.0, "in_ωB97M-V": {"set_by": "the products' parting", "ΔH_kJ_per_mol": 257, "log10_of_the_prefactor_of_exp(−ΔH/RT)_per_s": 18.4}}, "300 °C": {"log10_of_the_rate_per_s": {"ωB97M-V": -5.0, "PBE0-D3(BJ)": -4.1, "r²SCAN-D4": -3.6, "ωB97M(2)": -6.0, "CCSD(T)": -6.1}, "spread_across_methods_in_powers_of_ten": 2.5, "in_ωB97M-V": {"set_by": "the products' parting", "ΔH_kJ_per_mol": 256, "log10_of_the_prefactor_of_exp(−ΔH/RT)_per_s": 18.3}}, "400 °C": {"log10_of_the_rate_per_s": {"ωB97M-V": -1.6, "PBE0-D3(BJ)": -0.8, "r²SCAN-D4": -0.4, "ωB97M(2)": -2.4, "CCSD(T)": -2.5}, "spread_across_methods_in_powers_of_ten": 2.1, "in_ωB97M-V": {"set_by": "the products' parting", "ΔH_kJ_per_mol": 255, "log10_of_the_prefactor_of_exp(−ΔH/RT)_per_s": 18.2}}}, "species": [{"species": "ScCp2Me", "name": "bis(cyclopentadienyl)(methyl)scandium", "formula": "C11H13Sc", "spin": "singlet", "starts_relaxed": {"by the learned potential": 32, "by DFT, until clearly higher": 1}, "in_PBE0-D3(BJ)": {"bonds_to_the_centre": [{"ligand": "Cp", "count": 2, "binds": "by 5 of its 5 possible donor atoms", "distances_Å": {"Sc–C": [2.466, 2.467, 2.469, 2.469, 2.473]}, "sum_of_those_bonds'_orders": 1.01, "ligand's_intrinsic_charge_e": -0.43}, {"ligand": "Me", "count": 1, "distances_Å": {"Sc–C": 2.224}, "bond_order": 0.74, "relaxed_force_constant_N_per_m": 145, "ligand's_intrinsic_charge_e": -0.48}], "angles_degrees": {"C–Sc–Cp": [111, 112], "Cp–Sc–Cp": [138]}, "centre's_charge_e": {"intrinsic": 1.34, "Bader": 1.83}, "dipole_moment_D": 1.61, "highest_filled_level_eV": -6.27, "orbital_gap_eV": 4.9, "zero_point_energy_kJ_per_mol": 531.5, "entropy_at_298_K_J_per_mol_K": 454, "strongest_harmonic_infrared_bands_[cm⁻¹,km/mol]": [[404, 43], [484, 54], [807, 382], [1042, 62], [3096, 43]], "atoms_Å": "Sc 0.000 0.000 0.000; C 1.013 -1.304 1.833; C -0.099 -0.641 2.382; C -1.262 -1.162 1.775; C -0.866 -2.153 0.855; C 0.540 -2.237 0.885; H 2.047 -1.110 2.077; H -0.062 0.147 3.119; H -2.279 -0.863 1.986; H -1.524 -2.738 0.231; H 1.148 -2.907 0.293; C -0.748 -0.869 -2.188; C -1.829 -0.142 -1.654; C -1.447 1.215 -1.584; C -0.132 1.328 -2.078; C 0.301 0.038 -2.447; H -0.725 -1.934 -2.366; H -2.781 -0.551 -1.350; H -2.055 2.028 -1.213; H 0.448 2.234 -2.140; H 1.269 -0.210 -2.858; C 1.351 1.666 0.588; H 1.684 1.660 1.630; H 0.929 2.658 0.385; H 2.256 1.598 -0.034"}}, {"species": "ScCp2", "name": "bis(cyclopentadienyl)scandium", "formula": "C10H10Sc", "spin": "doublet", "⟨S²⟩_in_ωB97M-V": 0.751, "starts_relaxed": {"by the learned potential": 32, "by DFT, until clearly higher": 2}, "in_PBE0-D3(BJ)": {"bonds_to_the_centre": [{"ligand": "Cp", "count": 2, "binds": "by 5 of its 5 possible donor atoms", "distances_Å": {"Sc–C": [2.399, 2.401, 2.453, 2.457, 2.49]}, "sum_of_those_bonds'_orders": 1.05, "ligand's_intrinsic_charge_e": -0.58}], "angles_degrees": {"Cp–Sc–Cp": [179]}, "centre's_charge_e": {"intrinsic": 1.16, "Bader": 1.52}, "centre's_intrinsic_spin_population": 0.86, "dipole_moment_D": 0.36, "highest_filled_level_eV": -3.63, "orbital_gap_eV": 2.68, "zero_point_energy_kJ_per_mol": 435.0, "entropy_at_298_K_J_per_mol_K": 422, "strongest_harmonic_infrared_bands_[cm⁻¹,km/mol]": [[394, 21], [748, 80], [790, 176], [1004, 65], [1029, 53]], "atoms_Å": "Sc 0.000 0.000 0.000; C -1.691 0.811 1.496; C -2.271 -0.244 0.739; C -1.635 -1.451 1.122; C -0.672 -1.145 2.106; C -0.701 0.245 2.338; H -1.988 1.849 1.474; H -3.087 -0.151 0.038; H -1.858 -2.436 0.740; H -0.018 -1.855 2.593; H -0.088 0.781 3.047; C 0.988 1.532 -1.558; C 2.082 0.999 -0.831; C 2.183 -0.373 -1.136; C 1.160 -0.701 -2.049; C 0.415 0.475 -2.316; H 0.682 2.568 -1.576; H 2.735 1.550 -0.170; H 2.915 -1.058 -0.733; H 0.986 -1.676 -2.480; H -0.405 0.562 -3.012"}}, {"species": "Me", "name": "methyl radical", "formula": "CH3", "smiles": "[CH3]", "spin": "doublet", "⟨S²⟩_in_ωB97M-V": 0.753}], "run_times": ["search over shapes, conformers and spins, with the learned potential OrbMol-v2, 3 runs (4 to 25 atoms): 14 to 94 s each on 4 vCPUs (AMD EPYC, Intel Xeon).", "PBE0-D3(BJ) relaxations and vibrations, in the DFT code (25 atoms): 127 s on 16 vCPUs (AMD EPYC).", "single points in four functionals, with PBE0's charges and bond orders, in the DFT code (25 atoms): 154 s on 16 vCPUs (AMD EPYC).", "PBE0-D3(BJ) relaxations and vibrations, in the DFT code (21 atoms): 555 s on 8 vCPUs (AMD EPYC).", "single points in four functionals, with PBE0's charges and bond orders, in the DFT code (21 atoms): 391 s on 8 vCPUs (AMD EPYC).", "PBE0-D3(BJ) relaxations and vibrations, in the DFT code (4 atoms): 14 s on 4 vCPUs (Intel Xeon).", "single points in four functionals, with PBE0's charges and bond orders, in the DFT code (4 atoms): 15 s on 4 vCPUs (AMD EPYC).", "CCSD(T) in a triple-zeta basis, and MP2 in a quadruple-zeta one, in the DFT code, 2 runs (21 to 25 atoms): 40 to 139 s each on one H200.", "CCSD(T) in a triple-zeta basis, and MP2 in a quadruple-zeta one, in the DFT code (4 atoms): 4 s on 4 vCPUs (AMD EPYC).", "PBE0-D3(BJ) single points of the two unrelaxed fragments, in the DFT code (21 atoms): 26 s on 8 vCPUs (AMD EPYC)."]}